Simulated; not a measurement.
{"formula": "CaF2", "space_group": "Fm-3m", "property": "a dopant's or impurity's charge states, levels and formation energy", "of": {"defect": "In on Ca's site"}, "series": ["Guests on Ca's site in CaF2 (Fm-3m)", "In on Ca's site in different crystals"], "results": {"r²SCAN": {"method": {"name": "r²SCAN supercell at one k-point, searched from several starting structures in PBEsol, with more supplied afterwards, corrected for its size, and set against HSE06's band edges, with the energies of the states that are stable or nearly so from a larger supercell of 117 atoms", "program": "VASP 6.6.1 for the supercells and the alignment of the band edges, and our DFT code for the host's permittivities, gap in HSE06 and competing phases, with our own scripts for the search, the relaxations and the size correction", "known_error": "As it's run here, 16 levels of single donors were 0.12 eV from measured ones on average, or 39% of their mean depth. It gave no value for 4 more, which may be the harder ones. The tests of the method as it's run here weren't blind: the calculation, and our rules for which values count, were refined after results on those cases had been seen, though nothing was fitted to them. With earlier builds and no larger supercell, a blind test missed our pass mark on 20 donors, whose depths were 0.15 eV from measured ones on average (75% of the mean depth). Formation energies were checked only for 8 interstitial 3d metals in Si, and were 0.43 eV (16%) from measured ones on average, and mostly too low.", "formation_energies": "They are VASP's, all lowered by 0.06 eV, which is our DFT code's difference from it on single points at a charge of +1, each with its own elements. That is because VASP's PAW files here are lighter. At a charge of −5 the shifted energy still lies about 0.16 eV above our DFT code's."}, "values": {"host_band_gap_in_HSE06_eV": 9.44, "stable_charges": null, "transition_levels": [{"charges": "+1/-1", "above_valence_band_eV": 6.16, "below_conduction_band_eV": 3.29}, {"charges": "-1/-3", "above_valence_band_eV": null, "below_conduction_band_eV": null}, {"charges": "-3/-4", "above_valence_band_eV": null, "below_conduction_band_eV": null}, {"charges": "-4/-5", "above_valence_band_eV": 9.38, "below_conduction_band_eV": 0.07}], "formation_energy_with_fermi_level_at_valence_band_top_eV": {"+1": -5.17, "0": 1.13, "-1": 7.15, "-2": 16.48, "-3": null, "-4": 34.07, "-5": 43.44}, "formation_energy_with_fermi_level_in_mid_gap_eV": -0.45, "growth_for_these_energies": {"favours_the_defect": "most", "chemical_potentials_from_elements_at_0_K_eV": {"In": 0.0, "Ca": -5.21}, "in_equilibrium_with": ["solid InF₂ from Alexandria"]}, "unpaired_electrons": {"+1": 0, "-1": 0, "-3": 0, "-4": 1, "-5": 0}, "capture_of_a_carrier": {"charge_before": -1, "captures": "hole", "zero_phonon_line_eV": 6.02, "relaxation_energy_eV": 1.94, "mean_phonon_energy_meV": 40, "huang_rhys_factor": 48.7, "classical_barrier_to_nonradiative_capture_eV": 2.13, "emission_peak_if_radiative_eV": 4.07, "emission_width_at_300_K_eV": 0.82}}, "bader_charges": {"method": "Bader's partition of r²SCAN's density in our DFT code, on VASP's structures and spins, in units of e. They are usually much smaller than formal charges.", "by_the_cell's_charge": {"+1": {"guest": 2.22, "atom_that_it_replaces": 1.69, "nearest_neighbours": [{"element": "F", "count": 8, "mean_charge": -0.81, "in_the_perfect_crystal": -0.85}]}, "−1": {"guest": 0.96, "atom_that_it_replaces": 1.69, "nearest_neighbours": [{"element": "F", "count": 8, "mean_charge": -0.86, "in_the_perfect_crystal": -0.85}]}, "−4": {"guest": -1.16, "atom_that_it_replaces": 1.69, "nearest_neighbours": [{"element": "Ca", "count": 4, "mean_charge": 1.6, "in_the_perfect_crystal": 1.69}, {"element": "F", "count": 7, "mean_charge": -0.87, "in_the_perfect_crystal": -0.85}]}, "−5": {"guest": -1.76, "atom_that_it_replaces": 1.69, "nearest_neighbours": [{"element": "Ca", "count": 8, "mean_charge": 1.6, "in_the_perfect_crystal": 1.69}, {"element": "F", "count": 8, "mean_charge": -0.87, "in_the_perfect_crystal": -0.85}]}}}, "second_code": {"method": "Our DFT code repeated the stable states in r²SCAN as single points on VASP's structures and spins, with its own PAW files and its own energies of the elements. It then searched each for a lower electronic state, with the spin free and the atoms held. The structures, the band edges, any change in a larger supercell and any hydrogen-like estimate are taken from the first calculation, so those aren't checked.", "levels_above_valence_band": {"(+1/−1)": {"VASP_eV": 6.16, "dft_eV": 6.15, "difference_as_percent_of_the_gap": -0.1}, "(−4/−5)": {"VASP_eV": 9.38, "dft_eV": 9.35, "difference_as_percent_of_the_gap": -0.3}}, "formation_energy_from_the_elements_in_mid_gap": {"VASP_eV": 4.82, "dft_eV": 4.76, "difference_as_percent": -1.1}, "search_by_charge": {"+1": "It found no state more than 0.05 eV lower.", "−1": "It found no state more than 0.05 eV lower.", "−4": "It found no state more than 0.05 eV lower.", "−5": "It found no state more than 0.05 eV lower."}}, "g0w0": {"method": "Our DFT code ran G₀W₀ from r²SCAN, without spin–orbit coupling, on the host's own cell, with a k-mesh of 4×4×4, and on the defect's closed shells, with the supercell's 60 sites and one k-point. A closed shell's quasiparticle gives the level with the atoms held, and our own code corrects that for the cell's size, taking its charge as a point. VASP's energy of the relaxation that follows is added where an electron leaves, and subtracted where one arrives. A level that takes several electrons at once is the mean of its steps. These levels weren't converged in the cell's size or checked against measurements, and a d or f level can depend strongly on the functional from which G₀W₀ starts.", "host's_gap_eV": 11.57, "levels": {"(+1/−1)": {"r²SCAN's_level_as_percent_of_HSE06's_gap": 65, "G₀W₀'s_level_above_its_valence_band_eV": 7.42, "as_percent_of_its_gap": 64, "steps": [{"from_charge": 1, "to_charge": 0, "G₀W₀'s_level_with_the_atoms_held_eV": 9.59, "r²SCAN's_relaxation_energy_eV": 1.92, "change_in_a_larger_supercell_eV": -0.02}, {"from_charge": -1, "to_charge": 0, "G₀W₀'s_level_with_the_atoms_held_eV": 5.24, "r²SCAN's_relaxation_energy_eV": 1.95}]}, "(−4/−5)": {"r²SCAN's_level_as_percent_of_HSE06's_gap": 99, "G₀W₀'s_level_above_its_valence_band_eV": 11.06, "as_percent_of_its_gap": 96, "steps": [{"from_charge": -5, "to_charge": -4, "G₀W₀'s_level_with_the_atoms_held_eV": 10.03, "r²SCAN's_relaxation_energy_eV": 0.94, "change_in_a_larger_supercell_eV": 0.09}]}}}}, "HSE06": {"method": {"name": "HSE06 supercell at one k-point, with the atoms relaxed from where r²SCAN left them after a search in PBEsol, and from the structures that were supplied afterwards, and corrected for its size, with r²SCAN's changes of energy in a larger supercell of 117 atoms", "program": "Our DFT code, after the semilocal runs in VASP 6.6.1, with our own scripts for the search, the relaxations and the size correction", "known_error": "As it's run here, 19 levels of single donors were 0.10 eV from measured ones on average, or 32% of their mean depth. It gave no value for 1 more, which may be the harder ones. The tests of the method as it's run here weren't blind: the calculation, and our rules for which values count, were refined after results on those cases had been seen, though nothing was fitted to them. With an earlier build of VASP, no larger supercell and the atoms held, a blind test missed our pass mark on 20 donors, whose depths were 0.13 eV from measured ones on average (59% of the mean depth)."}, "values": {"host_band_gap_eV": 9.44, "stable_charges": null, "transition_levels": [{"charges": "+1/-1", "above_valence_band_eV": 6.13, "below_conduction_band_eV": 3.31}, {"charges": "-1/-4", "above_valence_band_eV": null, "below_conduction_band_eV": null}, {"charges": "-4/-5", "above_valence_band_eV": 9.33, "below_conduction_band_eV": 0.11}]}}, "DD-RSH-CAM": {"method": {"name": "DD-RSH-CAM supercell at one k-point, with the atoms relaxed from where r²SCAN left them after a search in PBEsol, and from the structures that were supplied afterwards, and corrected for its size, with r²SCAN's changes of energy in a larger supercell of 117 atoms", "program": "Our DFT code, after the semilocal runs in VASP 6.6.1, with our own scripts for the search, the relaxations and the size correction", "known_error": "As it's run here, 20 levels of single donors were 0.15 eV from measured ones on average, or 50% of their mean depth, and mostly too deep. The tests of the method as it's run here weren't blind: the calculation, and our rules for which values count, were refined after results on those cases had been seen, though nothing was fitted to them. With an earlier build of VASP, no larger supercell and the atoms held, a blind test missed our pass mark on 17 donors, whose depths were 0.19 eV from measured ones on average (79% of the mean depth)."}, "values": {"host_band_gap_eV": 13.34, "stable_charges": null, "transition_levels": [{"charges": "+1/-1", "above_valence_band_eV": 9.09, "below_conduction_band_eV": 4.25}, {"charges": "-1/-4", "above_valence_band_eV": null, "below_conduction_band_eV": null}, {"charges": "-4/-5", "above_valence_band_eV": 12.28, "below_conduction_band_eV": 1.06}]}}}, "agreement": "This defect has no settled list of stable charges in r²SCAN, HSE06 or DD-RSH-CAM, so the functionals aren't compared on those, or on whether it has donor or acceptor levels. Of the levels that can be compared, (−4/−5) differs most: r²SCAN, HSE06 and DD-RSH-CAM put it 99%, 99% and 92% of the way up their gaps, and differ by 7% of the gap. Levels that aren't settled in r²SCAN, HSE06 and DD-RSH-CAM are left out of this comparison, and may differ more. These results aren't independent: they share the structures that were supplied, the hybrids otherwise start from r²SCAN's structures and spins, or from each other's, and try no other charge, and r²SCAN takes HSE06's band edges.", "formation_energy_from_the_elements_in_mid_gap": {"about": "The guest comes from its element at 0 K, and any atom that it replaces returns to its own, so no compound limits their chemical potentials. The Fermi level is in the middle of HSE06's gap, and each method has its own lowest charge there. The elements have r²SCAN's structures and magnetic orders in each method, but for weak moments and moves worth under 0.05 eV, and any change that r²SCAN found in a larger supercell is added in each, unless the notes on HSE06 say otherwise. Unless it's noted otherwise, the r²SCAN and rev-vdW-DF2 values are VASP's, shifted by our DFT code's difference from it on single points in r²SCAN. The HSE06 value comes from the same code and supercells as its levels, with no dispersion forces. The rev-vdW-DF2 value comes from single points in VASP on r²SCAN's structures and spins, at each charge within 0.5 eV of the lowest in r²SCAN. HSE06's and rev-vdW-DF2's formation energies haven't been checked against measurements.", "r²SCAN": {"program": "VASP, shifted towards our DFT code", "charge": 1, "energy_eV": 4.76}, "HSE06": {"program": "our DFT code", "charge": 1, "energy_eV": 4.86, "by_charge_with_fermi_level_at_valence_band_top_eV": {"+1": 0.14, "−1": 12.4}}, "rev-vdW-DF2": {"program": "VASP, shifted towards our DFT code", "charge": 1, "energy_eV": 5.12}, "agreement": {"on_the_sign": "they agree", "spread_eV": 0.36, "spread_as_percent_of_the_mean_size": 7}}, "explaining_quantities": {"about": "These are for the first supercell, and the charges that came out stable, except those whose energy is only an estimate. Each functional relaxes from the last one's structure, and stops once it's predicted to gain under 8 meV more (16 in r²SCAN, after its first step), so distances may be a few hundredths of an Å off its own minimum, or still the last one's. One k-point can split bonds that should be equal, by as much as 6% for a soft centre in a narrow gap, and so a splitting of that size doesn't show a real distortion. A guest's move off its site may be false too. Orbitals are Kohn–Sham ones at the supercell's one k-point, which misses the band edges, and count from that functional's own valence-band top with no correction for the cell's charge, so they aren't transition levels. The nearest atoms needn't all be bonded.", "host_band_edges_on_r²SCAN's_structure_with_the_mean_potentials_aligned": {"r²SCAN": {"valence_band_top_eV": 0.0, "conduction_band_bottom_eV": 8.04}, "HSE06": {"valence_band_top_eV": -1.04, "conduction_band_bottom_eV": 8.41}}, "host_static_permittivity_in_r²SCAN_principal_values": [7.2, 7.2, 7.2], "r²SCAN": {"moments_and_shares": "within VASP's atomic spheres", "nearest_atoms_of_the_replaced_atom_Å": {"F": [2.35, 2.35, 2.35, 2.35, 2.35, 2.35, 2.35, 2.35]}, "by_charge": {"+1": {"is_settled": false, "no_atom_moved_in_this_functional": true, "nearest_atoms_Å": {"F": [2.23, 2.23, 2.23, 2.23, 2.23, 2.23, 2.23, 2.23]}, "guest_off_its_site_Å": 0.0, "largest_move_of_a_host_atom_Å": 0.13, "the_cell's_moment_μB": 0, "highest_filled_orbital": {"eV": -0.12, "percent_on_the_guest": 0}, "lowest_empty_orbital": {"eV": 6.29, "percent_on_the_guest": 59}}, "-1": {"is_settled": false, "no_atom_moved_in_this_functional": true, "nearest_atoms_Å": {"F": [2.59, 2.6, 2.6, 2.6, 2.6, 2.6, 2.6, 2.6]}, "guest_off_its_site_Å": 0.0, "largest_move_of_a_host_atom_Å": 0.25, "the_cell's_moment_μB": 0, "highest_filled_orbital": {"eV": 4.07, "percent_on_the_guest": 62}, "lowest_empty_orbital": {"eV": 8.49, "percent_on_the_guest": 29}}, "-4": {"is_settled": false, "nearest_atoms_Å": {"F": [3.01, 3.05, 3.19, 3.25, 3.44, 3.52, 3.63, 3.72], "Ca": [3.5, 3.5, 3.51, 3.58]}, "guest_off_its_site_Å": 0.81, "largest_move_of_a_host_atom_Å": 1.92, "the_cell's_moment_μB": 1, "moment_on_the_guest_μB": 0.19, "highest_filled_orbital": {"eV": 5.76, "percent_on_the_guest": 55}, "lowest_empty_orbital": {"eV": 6.44, "percent_on_the_guest": 52}}, "-5": {"is_settled": false, "nearest_atoms_Å": {"F": [3.17, 3.17, 3.34, 3.36, 3.53, 3.54, 3.66, 3.67], "Ca": [3.38, 3.39, 3.45, 3.5]}, "guest_off_its_site_Å": 0.9, "largest_move_of_a_host_atom_Å": 1.94, "the_cell's_moment_μB": 0, "highest_filled_orbital": {"eV": 5.97, "percent_on_the_guest": 53}, "lowest_empty_orbital": {"eV": 6.85, "percent_on_the_guest": 53}}}}, "HSE06": {"moments_and_shares": "Hirshfeld's and Voronoi's, in our DFT code", "nearest_atoms_of_the_replaced_atom_Å": {"F": [2.35, 2.35, 2.35, 2.35, 2.35, 2.35, 2.35, 2.35]}, "by_charge": {"+1": {"is_settled": false, "nearest_atoms_Å": {"F": [2.2, 2.2, 2.2, 2.2, 2.21, 2.21, 2.21, 2.2]}, "guest_off_its_site_Å": 0.0, "largest_move_of_a_host_atom_Å": 0.15, "the_cell's_moment_μB": 0, "highest_filled_orbital": {"eV": -0.1, "percent_on_the_guest": 0}, "lowest_empty_orbital": {"eV": 8.18, "percent_on_the_guest": 37}}, "-1": {"is_settled": false, "nearest_atoms_Å": {"F": [2.62, 2.62, 2.62, 2.62, 2.62, 2.62, 2.62, 2.62]}, "guest_off_its_site_Å": 0.0, "largest_move_of_a_host_atom_Å": 0.27, "the_cell's_moment_μB": 0, "highest_filled_orbital": {"eV": 4.49, "percent_on_the_guest": 54}, "lowest_empty_orbital": {"eV": 9.84, "percent_on_the_guest": 17}}, "-4": {"is_settled": false, "nearest_atoms_Å": {"F": [3.05, 3.08, 3.22, 3.28, 3.41, 3.49, 3.6, 3.7], "Ca": [3.49, 3.49, 3.5, 3.56]}, "guest_off_its_site_Å": 0.83, "largest_move_of_a_host_atom_Å": 1.91, "the_cell's_moment_μB": 1, "moment_on_the_guest_μB": 0.44, "highest_filled_orbital": {"eV": 6.6, "percent_on_the_guest": 44}, "lowest_empty_orbital": {"eV": 7.69, "percent_on_the_guest": 40}}, "-5": {"is_settled": false, "nearest_atoms_Å": {"F": [3.19, 3.19, 3.35, 3.37, 3.53, 3.54, 3.65, 3.66], "Ca": [3.37, 3.38, 3.45, 3.49]}, "guest_off_its_site_Å": 0.9, "largest_move_of_a_host_atom_Å": 1.95, "the_cell's_moment_μB": 0, "highest_filled_orbital": {"eV": 6.75, "percent_on_the_guest": 42}, "lowest_empty_orbital": {"eV": 8.18, "percent_on_the_guest": 42}}}}, "DD-RSH-CAM": {"moments_and_shares": "Hirshfeld's and Voronoi's, in our DFT code", "nearest_atoms_of_the_replaced_atom_Å": {"F": [2.35, 2.35, 2.35, 2.35, 2.35, 2.35, 2.35, 2.35]}, "by_charge": {"+1": {"is_settled": false, "nearest_atoms_Å": {"F": [2.19, 2.19, 2.2, 2.19, 2.2, 2.2, 2.2, 2.2]}, "guest_off_its_site_Å": 0.0, "largest_move_of_a_host_atom_Å": 0.16, "the_cell's_moment_μB": 0, "highest_filled_orbital": {"eV": -0.12, "percent_on_the_guest": 0}, "lowest_empty_orbital": {"eV": 12.45, "percent_on_the_guest": 34}}, "-1": {"is_settled": false, "nearest_atoms_Å": {"F": [2.63, 2.63, 2.63, 2.63, 2.63, 2.63, 2.63, 2.63]}, "guest_off_its_site_Å": 0.0, "largest_move_of_a_host_atom_Å": 0.28, "the_cell's_moment_μB": 0, "highest_filled_orbital": {"eV": 6.05, "percent_on_the_guest": 58}, "lowest_empty_orbital": {"eV": 13.71, "percent_on_the_guest": 18}}, "-4": {"is_settled": false, "nearest_atoms_Å": {"F": [3.1, 3.15, 3.27, 3.35, 3.42, 3.53, 3.62, 3.74], "Ca": [3.51, 3.52, 3.53, 3.58]}, "guest_off_its_site_Å": 0.82, "largest_move_of_a_host_atom_Å": 1.95, "the_cell's_moment_μB": 1, "moment_on_the_guest_μB": 0.46, "highest_filled_orbital": {"eV": 8.44, "percent_on_the_guest": 47}, "lowest_empty_orbital": {"eV": 11.49, "percent_on_the_guest": 41}}, "-5": {"is_settled": false, "nearest_atoms_Å": {"F": [3.24, 3.25, 3.41, 3.43, 3.55, 3.55, 3.68, 3.69], "Ca": [3.42, 3.42, 3.47, 3.52]}, "guest_off_its_site_Å": 0.88, "largest_move_of_a_host_atom_Å": 1.97, "the_cell's_moment_μB": 0, "highest_filled_orbital": {"eV": 8.7, "percent_on_the_guest": 44}, "lowest_empty_orbital": {"eV": 12.02, "percent_on_the_guest": 42}}}}}, "structure": {"host": {"relaxed_in": "r²SCAN", "relaxed_by": "our DFT code", "cell": {"a": 5.438}, "sites": [["Ca", "4a", 0, 0, 0], ["F", "8c", 0.25, 0.25, 0.25]], "starting_structure": "a measured one from the Crystallography Open Database"}, "defect_in_r²SCAN": {"supercell_vectors_Å": [[-2.719, 5.438, 8.157], [8.157, 5.438, 2.719], [-8.157, 5.438, -2.719]], "the_16_nearest_atoms_from_the_guest_by_charge_Å": {"+1, not settled": [["F", 1.29, 1.29, 1.28], ["F", 1.29, -1.29, -1.28], ["F", 1.28, 1.29, -1.29], ["F", -1.29, -1.29, 1.29], ["F", -1.29, 1.29, -1.28], ["F", 1.28, -1.29, 1.29], ["F", -1.29, -1.29, -1.29], ["F", -1.28, 1.29, 1.29], ["Ca", 2.74, 0.0, -2.73], ["Ca", 2.73, 2.74, -0.01], ["Ca", 2.73, 0.0, 2.74], ["Ca", -0.01, 2.74, -2.73], ["Ca", -2.74, 0.0, 2.73], ["Ca", -2.73, 0.0, -2.74], ["Ca", -2.73, 2.74, 0.01], ["Ca", 0.01, 2.74, 2.73]], "-1, not settled": [["F", 1.5, 1.49, 1.5], ["F", 1.51, 1.49, -1.5], ["F", 1.5, -1.49, 1.51], ["F", -1.51, 1.49, 1.5], ["F", -1.51, -1.5, 1.5], ["F", 1.51, -1.49, -1.5], ["F", -1.5, 1.49, -1.51], ["F", -1.5, -1.49, -1.51], ["Ca", 2.72, 0.0, 2.73], ["Ca", -0.01, 2.72, 2.73], ["Ca", -0.01, -2.73, 2.73], ["Ca", 2.73, 2.72, 0.01], ["Ca", -2.73, 2.72, -0.01], ["Ca", 0.01, 2.72, -2.73], ["Ca", -2.73, 0.0, 2.72], ["Ca", 2.73, -2.73, 0.01]], "-4, not settled": [["F", -1.4, -1.48, 2.22], ["F", -1.41, 1.49, 2.26], ["F", 1.33, 1.57, 2.44], ["F", 1.33, -1.61, 2.49], ["F", 1.88, 1.94, -2.13], ["Ca", -0.12, 2.9, -1.97], ["Ca", -0.1, -2.9, -1.97], ["Ca", 2.92, -0.01, -1.94], ["F", 1.9, -1.95, -2.22], ["Ca", -3.02, 0.02, -1.92], ["F", -2.17, -2.05, -2.07], ["F", -2.2, 2.09, -2.15], ["Ca", 2.54, -2.61, 0.85], ["Ca", 2.56, 2.63, 0.84], ["Ca", -2.74, 2.63, 0.75], ["Ca", -2.76, -2.64, 0.73]], "-5, not settled": [["F", -1.39, 1.5, 2.42], ["F", -1.4, -1.5, 2.42], ["F", 1.39, 1.58, 2.6], ["F", 1.38, -1.59, 2.61], ["Ca", -0.08, -2.84, -1.83], ["Ca", -0.07, 2.85, -1.83], ["Ca", 2.92, 0.01, -1.85], ["Ca", -2.99, 0.01, -1.83], ["F", 1.96, -1.97, -2.17], ["F", 1.99, 2.02, -2.12], ["F", -2.2, -2.1, -2.04], ["F", -2.18, 2.09, -2.09], ["Ca", 2.52, -2.58, 0.91], ["Ca", 2.52, 2.58, 0.9], ["Ca", -2.64, 2.58, 0.81], ["Ca", -2.65, -2.58, 0.79]]}}}, "notes": {"on all the methods": ["Charges from +1 to −5 were calculated, in a supercell of 60 atoms whose images lie 10.2 Å apart. There, at one mean-value k-point, away from Γ, VASP relaxed 97 defect structures with PBEsol, and then, with r²SCAN, the best at each charge that the defect held. A relaxation stops, often at its first step in the second functional, once it is predicted to gain under 4 meV more in the first or 8 meV in the second (16 after its first step), and that gain is counted. One that runs out of steps may have up to 50 meV left. The size correction (after Kumagai and Oba) uses a static permittivity of 7.2. Of the structures in PBEsol, 52 began from random distortions, at charges of +1, 0, −1, −2, −3, −4 and −5, and four of these came to no usable end. Where PBEsol left other forms near the best there, the lowest few were relaxed in r²SCAN too. Last, 14 in PBEsol began from the best structure of a nearby charge. That stage, with its finds carried to nearby charges, lowered the first supercell's own state by 0.34 eV at −2 and 0.08 eV at −3. After all that, three more structures were supplied, since earlier runs suggested a lower state or a further stable charge. At −5 there was one that this study's own search had found and set aside, since atoms that it pushes outwards end in the far half of the first supercell. At −3 and −4 there were two that we had relaxed in PBEsol from a form that this study's own search had set aside. Each was relaxed in r²SCAN in the first supercell and, if it was sound there, in the larger one, which decides. That lowered r²SCAN's own state by 0.87 eV at −4 and 1.21 eV at −5. At −3 it gave no clearly lower state that is counted in r²SCAN. A form that had been set aside was also relaxed in PBEsol at any nearby charges that the defect held, and was supplied there only if it then seemed likely to win. At −5 one F that has left its site ends 5.2 Å from the defect's centre in the first supercell. Such a form may be two defects that would part further in a crystal, and the size correction takes its charge as one point, so its energy is less sure than usual.", "Only the nearest neighbours are listed, so longer bonds may be left out.", "Every value leaves out spin–orbit coupling, which in r²SCAN hardly changes the host's gap.", "The host was relaxed with its symmetry kept. On a coarser k-mesh that both codes took, VASP's gap with the supercell's PAW files differs from our DFT code's in HSE06 by −0.006 eV (−0.1%), and in DD-RSH-CAM by −0.030 eV (−0.2%).", "DD-RSH-CAM's share of exact exchange comes from the electronic permittivity in r²SCAN, and wasn't made self-consistent. Fitted to the screening in the random-phase approximation on r²SCAN's bands, its inverse range is 1.51 Å⁻¹.", "The search can still miss a lower structure. In 91 settled defects of a random sample, twelve further random starting structures at each charge that they held lowered the least energy at some Fermi level by over 0.1 eV in 11, in r²SCAN's first supercell. The median of those falls was 0.4 eV (17% of the gap), and the largest 1.9 eV. Counting unstable charges too, 27 of 424 states fell by over 0.1 eV. This record's values include no such further random structures.", "At a charge of −2 and −3, the stage with random starts replaced the search's earlier state, for a gain of under 0.5 eV. That earlier state didn't go on to any larger supercell or hybrid, where it could be the lower. ", "To scale any error here, 0.1 eV is 1.1% of this crystal's gap in HSE06. The tests and other runs of ours that the methods' notes cite mostly used earlier builds of the programs."], "on r²SCAN": ["Aligned by the mean electrostatic potential, HSE06's valence-band top lies 1.04 eV below r²SCAN's, and its conduction-band bottom 0.37 eV above r²SCAN's, whose gap is 8.04 eV with the supercell's settings. Unless it is said below, a deep level stays put while those edges move, so its depth changes by that edge's shift.", "With r²SCAN, VASP also relaxed the states that are stable or nearly so in a larger supercell, of 117 atoms whose images lie 12.8 Å apart, and corrected them likewise. That changed their energies by +0.02 eV at +1, 0.00 eV at 0, −0.01 eV at −1, +0.04 eV at −2, +0.02 eV at −3, +0.08 eV at −4 and +0.17 eV at −5. The results include those changes, while the structures and the relaxation that follows a capture are the first cell's. Any other charge takes the change of the nearest one that was repeated. Counting from the valence-band top, the first cell alone gave (+1/−1) at 6.17 eV; (−1/−4) at 8.94 eV; (−4/−5) at 9.29 eV. Not all of that is settled.", "The level (+1/−1) takes more than one electron at once (negative U), and there the charge 0 lies 0.14 eV higher.", "At a charge of +1, it has 8 F at 2.23 Å, where Ca had 8 F at 2.35 Å. At a charge of −1, it has 8 F at 2.60 Å, where Ca had 8 F at 2.35 Å. At a charge of −4, with one unpaired electron and 57% of the atoms' spin on one In, it has 7 F at 3.01 to 3.63 Å and 4 Ca at 3.50 to 3.58 Å, where Ca had 8 F at 2.35 Å (of which 1 F is now 3.72 Å away), and lies 0.8 Å off the site, and 8 F atoms have moved 1.6 to 1.9 Å off their sites. At a charge of −5, it has 8 F at 3.17 to 3.67 Å and 8 Ca at 3.38 to 3.78 Å, where Ca had 8 F at 2.35 Å and 4 Ca at 3.85 Å, and lies 0.9 Å off the site, and 8 F atoms have moved 1.6 to 1.9 Å off their sites.", "At a charge of −3 it or the atoms near it can rearrange, but the best such structure that was found misses being stable by 0.33 eV where it comes nearest: it has 4 F at 2.56 to 2.80 Å, where Ca had 8 F at 2.35 Å (of which 4 F are now 3.17 to 3.81 Å away), and lies 0.6 Å off the site, and 2 F atoms have moved 1.7 to 1.8 Å away from the defect's site.", "At a charge of −1 the defect can capture a hole from the valence-band top, which frees 6.02 eV. The atoms then move, by 2.7 amu^½ Å in mass-weighted distance, and give 1.94 eV to phonons, so the emission peaks at 4.07 eV. Of that relaxation, 0.66 eV is the correction for the cell's size, mostly for the ions' polarisation beyond it. The motion and its forces are only those within the cell. By the forces that set off that motion, the phonons' mean energy is 40 meV, and so the Huang–Rhys factor is 49. That makes the band 0.66 eV wide at half its height in the cold, and 0.82 eV at 300 K. The two states' parabolas cross 2.1 eV up, which is the classical barrier to capture without light. Any error in HSE06's gap passes into these energies. This capture is at the level (0/−1), 6.02 eV above the valence-band top and 3.43 eV below the conduction-band bottom. That isn't among the levels above, since the state at a charge of 0 misses being stable by 0.14 eV where it comes nearest. In that state, with one unpaired electron and 62% of the atoms' spin on one In, it has 8 F at 2.40 Å, where Ca had 8 F at 2.35 Å. Stiff modes rule the phonons' mean energy, so the Huang–Rhys factor is a lower bound. The hole is taken from its band's edge, though by this method it first traps itself in this crystal, by 1.76 eV, which would lower the zero-phonon line by as much. In our tests of an earlier version of this method in GaN, emission peaks were 0.15 to 0.9 eV too low, or 4 to 26% of its gap.", "That near the conduction-band bottom, and at so high a charge, (−4/−5) may not lie in the gap at all, given the error of the correction for the cell's size. At a charge of −5 the correction for the cell's size is 5.0 eV. It takes the charge as a point, and hasn't been tested here at so high a charge, so what rests on that state is less sure than usual.", "The closed shell at a charge of −3 came out unstable beside a stable open one, from whose structure it may not have been started. So a lower form or spin of it may have been missed, and its energy and levels aren't settled.", "These numbers aren't settled, and are only for information. The charges that came out stable are +1, −1, −4 and −5. With the Fermi level at the valence-band top, the formation energy came out at 25.42 eV at a charge of −3. Counted from the valence-band top, the runs put the level (−1/−4) at 8.97 eV.", "F₂ is taken as no richer than at 1000 K and 1 bar, and all else is at 0 K. With the Fermi level less than 5.17 eV above the valence-band top, or less than 2.30 eV below the conduction-band bottom, its energy is below zero, so it would form until it had pushed the Fermi level back.", "The size correction reaches 5.0 eV in the first supercell, so the energy at a charge of −3, −4 and −5 is less sure. The level (−4/−5) lies inside r²SCAN's own conduction band, and would leave the gap if it moved with that edge to HSE06's. HSE06 often makes so wide a gap too narrow, by a few tenths of an eV or, in the widest, by over 2 eV, so levels may lie further from one edge or both than is given, and one just inside the true gap may be missed. The edges' error also passes into the formation energies of charged states, and of those with a shallow or localised carrier.", "The chemical potentials rest on energies at 0 K in r²SCAN, by our DFT code, of the elements, the host and any competing phases, each relaxed within its symmetry and searched for lower magnetic states in small cells. Those phases were picked from lists of known and predicted crystals by earlier calculations and learned potentials' estimates, so one may have been missed. Unmeasured cells that seem to be only the host with a little of the guest weren't counted.", "The formation energy depends only on the difference between the two chemical potentials, and other pairs may give the same.", "The potentials depend on a compound of which our lists have no measured structure. If it isn't really so stable, the defect would usually cost less."], "on HSE06": ["Our DFT code then relaxed the perfect cell and eleven of the defect's structures in HSE06, on the same lattice. The perfect cell's atoms hardly moved. The valence-band top is the perfect cell's highest level, moved by HSE06's step from its k-point to the true top, and the gap of 9.4 eV is HSE06's by our DFT code.", "The study in r²SCAN has these doubts. The closed shell at a charge of −3 came out unstable beside a stable open one, from whose structure it may not have been started. So a lower form or spin of it may have been missed, and its energy and levels aren't settled. The hybrid started only from what was supplied, and from that study's structures, so a level beside a charge of −3 isn't settled here either.", "At each structure's end our DFT code searched for a lower electronic state, with the net spin free. The atoms were held in that search, so it can miss a state that is lower only once they have moved. For the states that count it found none more than 0.03 eV lower.", "Last, this hybrid relaxed the defect straight from each supplied structure. At −4 and −5 that gave the state that counts, whose gain on relaxing is from there. At −3 that gave no clearly lower state that is counted.", "With r²SCAN, VASP also relaxed the states that are stable or nearly so in a larger supercell, of 117 atoms whose images lie 12.8 Å apart, and corrected them likewise. That changed their energies by +0.02 eV at +1, 0.00 eV at 0, −0.01 eV at −1, +0.04 eV at −2, +0.02 eV at −3, +0.08 eV at −4 and +0.17 eV at −5. HSE06 wasn't run in that cell, and its energies at those charges are given the same changes. Any other charge takes the change of the nearest one that was repeated.", "As the Fermi level rises through the gap, the defect's charge seems to go from +1 to −1, then −4, then −5. (+1/−1) lies 6.13 eV above the valence-band top and 3.31 eV below the conduction-band bottom. It takes more than one electron at once (negative U), and there the charge 0 lies 0.23 eV higher. (−1/−4) isn't settled, and came out 9.11 eV above the valence-band top and 0.33 eV below the conduction-band bottom. It takes more than one electron at once (negative U), and there the charge −2 lies 0.39 eV higher and −3 lies 0.24 eV higher. (−4/−5) lies 9.33 eV above the valence-band top and 0.11 eV below the conduction-band bottom.", "Counting from the valence-band top, the study from r²SCAN's energies, in the same gap, has (+1/−1) at 6.16 eV; (−1/−4) at 8.97 eV; (−4/−5) at 9.38 eV. Not all of that study's levels are settled.", "At a charge of +1, it has 8 F at 2.20 Å, where Ca had 8 F at 2.35 Å. At a charge of −1, it has 8 F at 2.62 Å, where Ca had 8 F at 2.35 Å. At a charge of −4, with one unpaired electron and 44% of the atoms' spin on one In, it has 8 F at 3.05 to 3.70 Å and 4 Ca at 3.49 to 3.56 Å, where Ca had 8 F at 2.35 Å, and lies 0.8 Å off the site, and 8 F atoms have moved 1.6 to 1.9 Å off their sites. At a charge of −5, it has 8 F at 3.19 to 3.66 Å and 8 Ca at 3.37 to 3.77 Å, where Ca had 8 F at 2.35 Å and 4 Ca at 3.85 Å, and lies 0.9 Å off the site, and 8 F atoms have moved 1.6 to 1.9 Å off their sites.", "At a charge of −3 it can rearrange, but the best such structure that was found misses being stable by 0.24 eV where it comes nearest: it has 4 F at 2.55 to 2.81 Å, where Ca had 8 F at 2.35 Å (of which 4 F are now 3.15 to 3.79 Å away), and lies 0.6 Å off the site, and 2 F atoms have moved 1.7 to 1.8 Å away from the defect's site.", "The defect's own relaxation in HSE06 gained 0.01 eV at +1, 0.00 eV at 0, 0.00 eV at −1, 0.02 eV at −2, 0.03 eV at −3, 0.02 eV at −4 and 0.01 eV at −5.", "The following capture's numbers are only for information, and aren't settled, since one of its two states isn't counted as stable. At a charge of −1 the defect can capture a hole from the valence-band top, which frees 5.90 eV. The atoms then move, by 3.0 amu^½ Å in mass-weighted distance, and give 2.13 eV to phonons, so the emission peaks at 3.77 eV. Of that relaxation, 0.67 eV is the correction for the cell's size, mostly for the ions' polarisation beyond it. The motion and its forces are only those within the cell. By the forces that set off that motion, the phonons' mean energy is 39 meV, and so the Huang–Rhys factor is 54. That makes the band 0.68 eV wide at half its height in the cold, and 0.85 eV at 300 K. The two states' parabolas cross 1.7 eV up, which is the classical barrier to capture without light. Any error in HSE06's gap passes into these energies. This capture is at the level (0/−1), 5.90 eV above the valence-band top and 3.54 eV below the conduction-band bottom. That isn't among the levels above, since the state at a charge of 0 misses being stable by 0.23 eV where it comes nearest. In that state, with one unpaired electron and 54% of the atoms' spin on one In, it has 8 F at 2.40 Å, where Ca had 8 F at 2.35 Å.", "That near the conduction-band bottom, and at so high a charge, (−4/−5) may not lie in the gap at all, given the error of the correction for the cell's size. At a charge of −5 the correction for the cell's size is 5.9 eV. It takes the charge as a point, and hasn't been tested here at so high a charge, so what rests on that state is less sure than usual.", "HSE06 often makes so wide a gap too narrow, by a few tenths of an eV or, in the widest, by over 2 eV, so levels may lie further from one edge or both than is given, and one just inside the true gap may be missed."], "on DD-RSH-CAM": ["Our DFT code then relaxed the perfect cell and eleven of the defect's structures in DD-RSH-CAM, on the same lattice. The perfect cell's atoms hardly moved. The valence-band top is the perfect cell's highest level, moved by DD-RSH-CAM's step from its k-point to the true top, and the gap of 13.3 eV is DD-RSH-CAM's by our DFT code. DD-RSH-CAM's share of exact exchange falls from 100% at short range to 46% at long range, which is the inverse of the crystal's electronic permittivity, and is half way between at 0.3 Å.", "The study in r²SCAN has these doubts. The closed shell at a charge of −3 came out unstable beside a stable open one, from whose structure it may not have been started. So a lower form or spin of it may have been missed, and its energy and levels aren't settled. The hybrid started only from what was supplied, and from that study's structures, so a level beside a charge of −3 isn't settled here either.", "At each structure's end our DFT code searched for a lower electronic state, with the net spin free. The atoms were held in that search, so it can miss a state that is lower only once they have moved. For the states that count it found none more than 0.03 eV lower.", "Last, this hybrid relaxed the defect straight from each supplied structure. At −3, −4 and −5 that gave the state that counts, whose gain on relaxing is from there.", "With r²SCAN, VASP also relaxed the states that are stable or nearly so in a larger supercell, of 117 atoms whose images lie 12.8 Å apart, and corrected them likewise. That changed their energies by +0.02 eV at +1, 0.00 eV at 0, −0.01 eV at −1, +0.04 eV at −2, +0.02 eV at −3, +0.08 eV at −4 and +0.17 eV at −5. DD-RSH-CAM wasn't run in that cell, and its energies at those charges are given the same changes. Any other charge takes the change of the nearest one that was repeated. But the hybrid's state takes +0.45 eV at −3 instead, which is r²SCAN's change for another of its structures or spins.", "As the Fermi level rises through the gap, the defect's charge seems to go from +1 to −1, then −4, then −5. (+1/−1) lies 9.09 eV above the valence-band top and 4.25 eV below the conduction-band bottom. It takes more than one electron at once (negative U), and there the charge 0 lies 0.35 eV higher. (−1/−4) isn't settled, and came out 11.87 eV above the valence-band top and 1.48 eV below the conduction-band bottom. It takes more than one electron at once (negative U), and there the charge −2 lies 0.31 eV higher and −3 lies 0.14 eV higher. (−4/−5) lies 12.28 eV above the valence-band top and 1.06 eV below the conduction-band bottom.", "Counting from the valence-band top, the study from r²SCAN's energies, in HSE06's gap of 9.4 eV, has (+1/−1) at 6.16 eV; (−1/−4) at 8.97 eV; (−4/−5) at 9.38 eV. That puts (+1/−1) 3.29 eV, (−1/−4) 0.47 eV and (−4/−5) 0.07 eV below HSE06's conduction-band bottom. Not all of that study's levels are settled.", "At a charge of +1, it has 8 F at 2.20 Å, where Ca had 8 F at 2.35 Å. At a charge of −1, it has 8 F at 2.63 Å, where Ca had 8 F at 2.35 Å. At a charge of −4, with one unpaired electron and 46% of the atoms' spin on one In, it has 8 F at 3.10 to 3.74 Å and 5 Ca at 3.51 to 3.78 Å, where Ca had 8 F at 2.35 Å and 1 Ca at 3.85 Å, and lies 0.8 Å off the site, and 8 F atoms have moved 1.6 to 2.0 Å off their sites. At a charge of −5, it has 8 F at 3.24 to 3.69 Å and 8 Ca at 3.42 to 3.82 Å, where Ca had 8 F at 2.35 Å and 4 Ca at 3.85 Å, and lies 0.9 Å off the site, and 8 F atoms have moved 1.5 to 2.0 Å off their sites.", "At a charge of −3 it can rearrange, but the best such structure that was found misses being stable by 0.14 eV where it comes nearest: it has 6 F at 2.68 to 3.25 Å, where Ca had 8 F at 2.35 Å (of which 2 F are now 3.82 Å away), and lies 0.7 Å off the site, and 4 F atoms have moved 2.0 to 2.2 Å off their sites.", "The defect's own relaxation in DD-RSH-CAM gained 0.06 eV at +1, 0.00 eV at 0, 0.02 eV at −1, 0.06 eV at −2, 0.04 eV at −3, 0.06 eV at −4 and 0.06 eV at −5.", "The following capture's numbers are only for information, and aren't settled, since one of its two states isn't counted as stable. At a charge of −1 the defect can capture a hole from the valence-band top, which frees 8.74 eV. The atoms then move, by 3.1 amu^½ Å in mass-weighted distance, and give 2.31 eV to phonons, so the emission peaks at 6.43 eV. Of that relaxation, 0.70 eV is the correction for the cell's size, mostly for the ions' polarisation beyond it. The motion and its forces are only those within the cell. By the forces that set off that motion, the phonons' mean energy is 39 meV, and so the Huang–Rhys factor is 59. That makes the band 0.71 eV wide at half its height in the cold, and 0.89 eV at 300 K. The two states' parabolas cross 4.5 eV up, which is the classical barrier to capture without light. Any error in DD-RSH-CAM's gap passes into these energies. This capture is at the level (0/−1), 8.74 eV above the valence-band top and 4.60 eV below the conduction-band bottom. That isn't among the levels above, since the state at a charge of 0 misses being stable by 0.35 eV where it comes nearest. In that state, with one unpaired electron and 58% of the atoms' spin on one In, it has 8 F at 2.40 Å, where Ca had 8 F at 2.35 Å.", "At a charge of −5 the correction for the cell's size is 6.1 eV. It takes the charge as a point, and hasn't been tested here at so high a charge, so what rests on that state is less sure than usual.", "In our tests on seven alkali halides, DD-RSH-CAM's gap was within 0.45 eV of the measured one in five, and 0.8 and 1.3 eV too wide in the two fluorides. So this gap may be too wide, and levels may lie nearer one edge or both than is given."]}, "run_times": ["HSE06 single point, with a search for lower states, in our DFT code, 2 runs (60 atoms): 194 to 428 s each on 8 vCPUs (AMD EPYC, Intel Xeon).", "HSE06 relaxation, with a search for lower states, in our DFT code, 12 runs (60 atoms): 82 to 1,736 s each on 8 vCPUs (AMD EPYC, Intel Xeon).", "HSE06 band edges of the host in our DFT code (3 atoms): 7 s on 16 vCPUs (AMD EPYC).", "DD-RSH-CAM single point, with a search for lower states, in our DFT code, 2 runs (60 atoms): 270 to 388 s each on 8 vCPUs (AMD EPYC, Intel Xeon).", "DD-RSH-CAM relaxation, with a search for lower states, in our DFT code, 12 runs (60 atoms): 139 to 2,849 s each on 8 vCPUs (AMD EPYC, Intel Xeon).", "DD-RSH-CAM band edges of the host in our DFT code (3 atoms): 8 s on 16 vCPUs (AMD EPYC).", "HSE06 single point of a reference in our DFT code, 2 runs (1 atoms): 13 to 26 s each on 8 vCPUs (AMD EPYC).", "r²SCAN single point, with a search for lower states, in our DFT code, 5 runs (60 atoms): 30 to 154 s each on 8 vCPUs (AMD EPYC, Intel Xeon).", "r²SCAN single point of a reference in our DFT code, 2 runs (1 atoms): 3 to 4 s each on 8 vCPUs (AMD EPYC).", "G₀W₀ of the host in our DFT code (3 atoms): 6 s on 16 vCPUs (AMD EPYC).", "G₀W₀ of a doped supercell in our DFT code, 4 runs (60 atoms): 104 to 752 s each on 16 vCPUs (AMD EPYC, Intel Xeon)."]}